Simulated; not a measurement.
{"formula": "V12RhSi3", "space_group": "Pmmm", "property": "plasma frequency and Fermi velocity", "method": {"name": "r²SCAN", "program": "The DFT code and BoltzTraP2 26.3.1", "known_error": "In our tests on 28 metals, its plasma frequencies missed the measured ones by 13% in the median and were mostly too high, most of all in the magnets Fe and FeSn, at 1.7 and 2.6 times the measured."}, "notes": ["BoltzTraP2 interpolated the bands from 3172 irreducible k-points. The sums over the Fermi surface are at 300 K, without spin–orbit coupling. The plasma frequency is Drude's, unscreened. All electrons are taken to have one mean free path λ, which isn't calculated. Correlations that make electrons heavier are left out."], "structure": {"cell": {"a": 4.69, "b": 4.692, "c": 9.393}, "sites": [["V", "2m", 0, 0.2486, 0], ["V", "2n", 0, 0.2469, 0.5], ["V", "2s", 0.5, 0, 0.1204], ["V", "2s", 0.5, 0, 0.3697], ["V", "4x", 0.2481, 0.5, 0.2528], ["Rh", "1f", 0.5, 0.5, 0], ["Si", "1h", 0.5, 0.5, 0.5], ["Si", "2q", 0, 0, 0.2519]], "relaxed_in": "r²SCAN", "starting_structure": "a calculated one from the Alexandria database"}, "values": {"plasma_frequency_eV": 2.33, "rms_fermi_velocity_1e5_m_per_s": 1.74, "resistivity_times_mean_free_path_1e-16_ohm_m2": 17.4, "lowest_plasma_frequency_eV": 2.28, "highest_plasma_frequency_eV": 2.41, "resistivity_times_mean_free_path_along_best_axis_1e-16_ohm_m2": 15.1, "resistivity_times_mean_free_path_along_worst_axis_1e-16_ohm_m2": 18.9}, "ground_state": {"method": "r²SCAN", "program": "dft", "energy_above_hull_meV_per_atom": 2, "magnetic_order": "none"}, "notes_on_the_results": {"notes": ["The plasma frequency is 2.41 eV along b, 2.32 along a and 2.28 along c, with a root mean square of 2.33. On their own k-mesh, these sums have 0.89 states per eV and atom at the Fermi level.", "The resistivity times λ is 15.1 × 10⁻¹⁶ Ω m² along b, 18.7 along a and 18.9 along c, with a harmonic mean of 17.4."]}, "run_times": {"this_property": ["r²SCAN single point with band energies, 13 runs (16 atoms, 216 k-points): from 15 s (bands at 80 k-points) to 39 s (bands at 793 k-points) on 16 vCPUs (AMD EPYC), summing to 6.7 min.", "BoltzTraP2, band interpolation and Boltzmann transport, 4 runs (16 atoms, 14 bands): from 4 s (80 irreducible k-points) to 11 s (1,160 irreducible k-points) on 4 vCPUs (Intel Xeon), summing to 26 s.", "BoltzTraP2, band interpolation and Boltzmann transport (16 atoms, 14 bands, 3,172 irreducible k-points): 34 s on 32 vCPUs (Intel Xeon).", "Together these used 2.1 vCPU-hours."]}}